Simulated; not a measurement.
{"formula": "LiAgTcCl6", "space_group": "P-31c", "property": "altermagnetism and spin splitting", "method": {"name": "r²SCAN", "program": "dft", "known_error": "Its classing of a given order agreed with a second analysis for all 137 antiferromagnets in our tests, so it is as sure as the calculated order and structure."}, "notes": ["These values belong to the calculated collinear order, which may well not be the real one, and another order would have others.", "The remaining notes are on the crystal's structure and ground state.", "r²SCAN can choose the wrong magnetic order, or give one to a crystal that really has none."], "caution": "The crystal's structure or ground state is in some doubt; see the notes after the results.", "values": {"is_altermagnet": false, "largest_spin_moment_within_a_sphere_μB": 2.04}, "structure": {"cell": {"a": 6.296, "c": 11.722}, "sites": [["Li", "2c", "1/3", "2/3", 0.25], ["Ag", "2b", 0, 0, 0], ["Tc", "2d", "2/3", "1/3", 0.25], ["Cl", "12i", 0.0196, 0.3655, 0.6336]], "relaxed_in": "r²SCAN", "starting_structure": "a calculated one from the Alexandria database"}, "ground_state": {"method": "r²SCAN", "program": "dft", "energy_above_hull_meV_per_atom": 2, "magnetic_order": "antiferromagnetic"}, "notes_on_the_results": {"notes": ["In the calculated order, spins are opposed in 2/3 of the Tc–Tc pairs at 6.30 Å and in 2/3 at 6.90 Å. The real crystal's pattern can be another.", "It isn't an altermagnet, since a translation takes one spin's atoms to the other's, which makes the two spins' bands the same at every k-point. None of the orders that were searched is one.", "The remaining notes are on the crystal's structure and ground state.", "Without a U, the gap in r²SCAN of a compound with moments on an open d shell can be several times too narrow."]}}